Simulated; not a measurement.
{"formula": "BaZrO3", "space_group": "R-3c", "property": "point defect", "of": {"defect": "La on Ba's site"}, "method": {"name": "r²SCAN supercell at one k-point, searched from several starting structures in PBEsol, relaxed in VASP, given its energies by single points in our DFT code, corrected for its size, and set against HSE06's band edges", "program": "VASP 6.6.1 for the supercells' structures, with our DFT code for their energies, our DFT code for the band edges and the permittivity, and pydefect 0.10.1 for the correction", "known_error": "Twenty donors' levels were 0.15 eV from measured ones on average, but the seven deeper than 0.1 eV were 0.4 off and the worst 1.4; formation energies were 0.5 eV off for Schottky and Frenkel pairs, nearly all in halides, and a like calculation of neutral oxygen vacancies was 0.8 eV off. All those tests but the oxygen vacancies' had VASP's energies for the supercells, and not our DFT code's. The cells weren't relaxed again in our DFT code, which would usually change the energies only slightly."}, "notes": ["Charges from +1 to −1 were calculated, in a supercell of 60 atoms whose images lie 10.3 Å apart. There, at one mean-value k-point, away from Γ, VASP relaxed eight defect structures with PBEsol, and then, with r²SCAN, the best at each charge that the defect held. A relaxation stops, often at its first step in the second functional, once it is predicted to gain under 4 meV more in the first or 8 meV in the second, and that gain is counted. One that runs out of steps may have up to 50 meV left. The size correction (after Kumagai and Oba) uses a static permittivity of 53 to 54 by axis.", "The remaining notes are on the crystal's structure and ground state.", "The gap in r²SCAN is typically 20 to 30% too narrow, by our tests."], "caution": "Some of these results are doubtful; see the notes after them.", "values": {"host_band_gap_eV": 4.7, "stable_charges": [1, 0], "further_charges_may_be_stable": true, "transition_levels": [{"charges": "+1/0", "above_valence_band_eV": null, "below_conduction_band_eV": null}], "formation_energy_with_fermi_level_at_valence_band_top_eV": {"+1": -3.77, "0": null}, "formation_energy_with_fermi_level_in_mid_gap_eV": -1.42, "growth_for_these_energies": {"favours_the_defect": "most", "chemical_potentials_from_elements_at_0_K_eV": {"La": -0.5, "Ba": -0.48}, "in_equilibrium_with": ["solid La₂O₃ from the Materials Project", "solid Zr₃O from the Materials Project", "solid La₂Zr₂O₇ from the Materials Project"]}, "unpaired_electrons": {"+1": 0, "0": 1}}, "structure": {"cell": {"a": 5.947, "c": 14.564}, "sites": [["Ba", "6a", 0, 0, 0.25], ["Zr", "6b", 0, 0, 0], ["O", "18e", 0.4921, 0, 0.25]], "relaxed_in": "r²SCAN", "starting_structure": "a calculated one from the Open Quantum Materials Database"}, "ground_state": {"method": "r²SCAN", "program": "our DFT code", "energy_above_hull_meV_per_atom": 0, "magnetic_order": "none"}, "notes_on_the_results": {"notes": ["Aligned by the mean electrostatic potential, HSE06's valence-band top lies 0.72 eV below r²SCAN's, and its conduction-band bottom 0.29 eV above r²SCAN's, whose gap is 3.69 eV with the supercell's settings. Unless it is said below, a deep level stays put while those edges move, so its depth changes by that edge's shift.", "The formation energies and levels are from single points in our DFT code with r²SCAN, at the same k-point, on the structures that VASP relaxed: the perfect cell's and the defect's at a charge of +1, and also as the trapped electron distorts it. The elements' energies are our DFT code's too, as the chemical potentials are. The structures, the spins, the orbitals that decide which states count and the relaxation that follows a capture are VASP's. So are r²SCAN's own gap and band edges above.", "It isn't known whether the defect can turn negative.", "At a charge of +1, it has 10 O at 2.57 to 3.15 Å, where Ba had 12 O at 2.93 to 3.02 Å (of which 2 O are now 3.22 Å away). At a charge of 0 the defect has the localised electron. 94% of its orbital is on one La. The La's 12 bonds to O, of 2.57 to 3.22 Å, change by between −0.27 and +0.37 Å. The La moves 0.26 Å relative to those neighbours.", "The following capture's numbers are only for information, and aren't settled, since the energy of one of its two charges isn't. At a charge of 0 the defect can capture a hole from the valence-band top, which frees 4.20 eV. The atoms then move, by 3.7 amu^½ Å in mass-weighted distance, and give 0.88 eV to phonons, so the emission peaks at 3.33 eV. Of that relaxation, 0.41 eV is the correction for the cell's size, mostly for the ions' polarisation beyond it. The motion and its forces are only those within the cell. By the forces that set off that motion, the phonons' mean energy is 47 meV, and so the Huang–Rhys factor is 19. That makes the band 0.48 eV wide at half its height in the cold, and 0.56 eV at 300 K. The two states' parabolas cross 3.2 eV up, which is the classical barrier to capture without light. Any error in HSE06's gap passes into these energies.", "Where La has a partly filled d or f shell, its levels are less sure, since r²SCAN misplaces such a shell. At a charge of −1 the extra electrons spread widely from each of the search's usual starting structures that settled in PBEsol, whose conduction band lies too low. So three distorted starting structures were relaxed again at a k-point where that band lies 0.17 eV higher. None gave a settled structure with those electrons localised in the gap. A DX centre isn't ruled out.", "At a charge of 0 the electron settles on La, whose empty 4f levels r²SCAN puts too low, so that charge's energy and levels aren't settled.", "These numbers aren't settled, and are only for information. With the Fermi level at the valence-band top, the formation energy came out at 0.43 eV at a charge of 0. A localised carrier's energy is from an orbital of the distorted cell without it, and moves with its band edge from r²SCAN to HSE06. Counted from the valence-band top, the runs put the level (+1/0) at 4.20 eV.", "O₂ is taken as no richer than at 1000 K and 1 bar, and all else is at 0 K. With the Fermi level less than 3.77 eV above the valence-band top its energy is below zero, so it would form until it had pushed the Fermi level back.", "Only the nearest neighbours are listed, so longer bonds may be left out. HSE06 often makes so wide a gap too narrow, by a few tenths of an eV or, in the widest, by over 2 eV, so levels may lie further from one edge or both than is given, and one just inside the true gap may be missed. The edges' error also passes into the formation energies of charged states, and of those with a shallow or localised carrier.", "Since r²SCAN puts La's 4f levels too low, the charge of 0 may not be stable at all.", "The remaining notes are on the crystal's structure and ground state.", "The crystal's structure is within 0.1 Å of space group Pm-3m."]}, "run_times": {"this_property": ["Our DFT code, r²SCAN single point, 2 runs (10 atoms): 6 s (4×4×4 k-mesh) and 10 s (7×7×7 k-mesh) on 4 vCPUs (AMD EPYC).", "Our DFT code, HSE06 single point (10 atoms, 50 k-points): 11 s on 16 vCPUs (AMD EPYC).", "Our DFT code, r²SCAN single point with band energies (10 atoms, 5×5×5 k-mesh, bands at 4 k-points): 7 s on 4 vCPUs (AMD EPYC).", "Our DFT code, r²SCAN DFPT Γ-point phonons, permittivity and Born charges with their ground state (10 atoms, 4×4×4 k-mesh, further k-points of its own for the field's response): 14 s on 16 vCPUs (AMD EPYC).", "pydefect, finite-size charge corrections, 13 runs: 2 to 4 s each on 4 vCPUs (AMD EPYC), summing to 35 s.", "Our DFT code, r²SCAN single point, 3 runs (60 atoms, 1 k-point): from 11 s to 47 s (charged cell) on 4 vCPUs (Intel Xeon), summing to 98 s.", "Our DFT code, r²SCAN single point with band energies (10 atoms, 5×5×5 k-mesh, bands at 16 k-points): 17 s on 4 vCPUs (Intel Xeon).", "Its runs, timed or not, include those on the perfect crystal, and any on an element, but not those behind its hull of competing phases."]}}